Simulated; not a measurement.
{"formula": "TaRu2Au", "space_group": "P4/mmm", "property": "Mössbauer parameters", "of": {"nucleus": "99Ru"}, "method": {"name": "r²SCAN", "program": "dft", "known_error": "In our tests its isomer shifts missed 11 measured ones by 0.06 mm/s on average, of a range of 1.9."}, "notes": ["The parameters are for atoms at rest. Velocities are for the γ ray of 89.4 keV. The coupling is eQVzz, for the excited level's tabulated quadrupole moment Q of +231 mb (Stone, IAEA, INDC(NDS)-0833, 2021).", "The isomer shift is against Ru metal, from the density at the nucleus by a straight line that is fitted to the measured shifts of 11 sites. Four of those are complex ions, which we calculated in salts of our own choice. We haven't compared this nucleus's calculated couplings with measured ones.", "Spin–orbit coupling is left out, which can move the gradients at and beside Ta and Au. In our tests it moved some heavy elements' by next to nothing, and Bi's in Bi₂Se₃ by over half."], "values": {"sites": {"Ru": {"isomer_shift_mm_per_s": -0.22, "quadrupole_coupling_mm_per_s": 0.29, "Vzz_1e21_V_per_m2": 3.76, "asymmetry": 0.16, "Vzz_axis": "along c"}}}, "structure": {"cell": {"a": 4.02, "c": 3.746}, "sites": [["Ta", "1a", 0, 0, 0], ["Ru", "2e", 0, 0.5, 0.5], ["Au", "1c", 0.5, 0.5, 0]], "relaxed_in": "r²SCAN", "starting_structure": "a calculated one from the Alexandria database"}, "ground_state": {"method": "r²SCAN", "program": "dft", "energy_above_hull_meV_per_atom": 78, "magnetic_order": "none"}, "notes_on_the_results": {"notes": ["By Löwdin's projections, Ru's d orbitals hold 7.38 electrons, and dxy + dx²−y² − (dxz + dyz)/2 − dz² is −0.04, with z along the axis of Vzz. These counts move charge from anions to cations, so they compare only between sites with like neighbours, and to about 0.03 electron. A positive imbalance makes Vzz more positive, but uneven p orbitals, which aren't counted, often outweigh it."]}, "run_times": {"this_property": ["r²SCAN single point with electric field gradients (4 atoms, 16,464 k-points): 19 s on 16 vCPUs (AMD EPYC).", "r²SCAN single point with electric field gradients (4 atoms, 6,400 k-points): 24 s on 4 vCPUs (AMD EPYC).", "r²SCAN single point (4 atoms, 3,528 k-points): 21 s on 4 vCPUs (AMD EPYC).", "Together these used 8.1 vCPU-minutes."]}}